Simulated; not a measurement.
{"formula": "TlMnP3O9", "space_group": "Pnma", "property": "electronic permittivity and Born charges", "method": {"name": "HSE06 perturbation theory, with the ions held, on the structure from r²SCAN+U (U = 1.7 eV on Mn), in its magnetic order", "program": "dft", "known_error": "In our tests of HSE06 on 15 magnetic insulators, beside four in which it gave no value or didn't finish, the electronic permittivity was typically 6% from the measured one, and no crystal's mean error was much over 10%, except in two compounds of Eu, whose values were 20 and 51% too high."}, "notes": ["The indices and the reflectance, at normal incidence, hold well below the gap and above the vibrations, and the polarisability is by Clausius and Mossotti's relation. A single permittivity is a mean over directions, and the single index and the reflectance follow from the mean electronic permittivity. The principal indices are listed lowest first, and the birefringence is their spread.", "Tensors have x along a and y in the plane of a and b, and a Born tensor is that of the atom at its site's listed position, with a row for each direction of the field. An element's sites are numbered in the structure's order.", "The structure's stability wasn't tested in HSE06.", "The values leave out spin–orbit coupling.", "The remaining notes are on the crystal's structure and ground state.", "In our tests on oxides of divalent Mn or Ni, the gap in r²SCAN with a U was mostly too narrow, by up to 1.8 eV.", "With spin–orbit coupling a gap in r²SCAN+U is usually too narrow, so it needn't be nearer the real one than the gap without.", "r²SCAN+U can choose the wrong magnetic order, or give one to a crystal that really has none."], "caution": "The crystal's structure or ground state is in some doubt; see the notes after the results.", "structure": {"cell": {"a": 9.478, "b": 7.361, "c": 12.226}, "sites": [["Tl", "4c", 0.0896, 0.25, 0.0777], ["Mn", "4c", 0.4861, 0.25, 0.7176], ["P", "4c", 0.205, 0.25, 0.5447], ["P", "8d", 0.2466, 0.0472, 0.3493], ["O", "4c", 0.1031, 0.25, 0.6353], ["O", "4c", 0.2896, 0.25, 0.3117], ["O", "4c", 0.3607, 0.25, 0.5657], ["O", "8d", 0.118, 0.051, 0.8698], ["O", "8d", 0.143, 0.5265, 0.2703], ["O", "8d", 0.169, 0.0819, 0.4643]], "relaxed_in": "r²SCAN+U (U = 1.7 eV on Mn)", "starting_structure": "a calculated one from the Materials Project"}, "values": {"electronic_permittivity": 2.57, "refractive_index": 1.6, "principal_refractive_indices": [1.591, 1.599, 1.619], "birefringence": 0.028, "reflectance_below_the_gap": 0.054, "electronic_polarisability_Å3_per_formula_unit": 17.5, "electronic_permittivity_tensor": [[2.53, 0, 0], [0, 2.56, 0], [0, 0, 2.62]], "born_charges_e": [{"site": "Tl", "mean": 1.65, "tensor": [[1.45, 0, 0.13], [0, 1.63, 0], [0.14, 0, 1.87]]}, {"site": "Mn", "mean": 2.68, "tensor": [[2.67, 0, 0.08], [0, 2.67, 0], [-0.02, 0, 2.68]]}, {"site": "P1", "mean": 3.43, "tensor": [[3.36, 0, -0.45], [0, 3.03, 0], [0.06, 0, 3.89]]}, {"site": "P2", "mean": 3.47, "tensor": [[3.28, -0.17, 0.77], [-0.21, 3.72, 0.4], [0.42, 0.46, 3.39]]}, {"site": "O1", "mean": -1.54, "tensor": [[-1.69, 0, 0.86], [0, -0.89, 0], [0.81, 0, -2.03]]}, {"site": "O2", "mean": -1.77, "tensor": [[-1.04, 0, -0.19], [0, -3.16, 0], [-0.12, 0, -1.09]]}, {"site": "O3", "mean": -1.63, "tensor": [[-2.21, 0, -0.07], [0, -1.06, 0], [-0.3, 0, -1.63]]}, {"site": "O4", "mean": -1.67, "tensor": [[-1.91, 0.47, 0.25], [0.6, -1.76, -0.01], [0.16, 0.07, -1.34]]}, {"site": "O5", "mean": -1.6, "tensor": [[-1.6, 0.4, -0.72], [0.45, -1.55, 0.36], [-0.7, 0.33, -1.65]]}, {"site": "O6", "mean": -1.6, "tensor": [[-1.03, 0.03, 0.13], [0.04, -1.53, -0.8], [0.2, -0.79, -2.24]]}]}, "ground_state": {"method": "r²SCAN+U", "program": "dft", "energy_above_hull_meV_per_atom": 0, "magnetic_order": "antiferromagnetic", "kind_of_order_is_decided_in_this_method": false}, "notes_on_the_results": {"notes": ["The remaining notes are on the crystal's structure and ground state.", "The magnetic order is undecided, since the lowest states are too close to rank with confidence.", "The ground state's band edges weren't searched for again with spin–orbit coupling, so its gap with that may be too wide."]}, "run_times": {"this_property": ["HSE06 single point (56 atoms, 4 k-points, spin-polarised): 97 s on 16 vCPUs (Intel Xeon).", "HSE06 DFPT permittivity and Born charges with their ground state (56 atoms, 4 k-points, further k-points of its own for the field's response, spin-polarised): 18 min on 32 vCPUs (Intel Xeon).", "Together these used 9.8 vCPU-hours."]}}